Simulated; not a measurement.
{"formula": "UCrB4", "space_group": "Pbam", "property": "altermagnetism and spin splitting", "method": {"name": "r²SCAN", "program": "The DFT code and BoltzTraP2 26.3.1", "known_error": "Its classing of a given order agreed with a second analysis for all 137 antiferromagnets in our tests, and r²SCAN overstated the largest splitting by 40% in the one metal that we set against photoemission (Yang et al., arXiv:2405.12575)."}, "notes": ["A mean splitting is over a k-mesh with points where symmetry allows no splitting, which in our tests made it typically 5% too low, and can hide most of a small one.", "The remaining notes are on the crystal's structure and ground state.", "A partly filled 5f shell has several states in r²SCAN, and a calculation can end in one that is up to 0.1 eV per atom above the lowest, with another gap and another ranking of the magnetic orders. In our tests, r²SCAN's volumes for metals with moments on uranium ran from 4% too small to 7% too large.", "The moments on uranium are the spins alone, without the orbital moment, which opposes the spin and is usually as large or larger. The real moments on uranium, and their order, may be quite different, and in many such metals they vanish.", "DFT can miss strong correlation in the 5f bands of uranium, so the real states at the Fermi level may be quite different.", "r²SCAN can give a metal moments that are too large, or that the real one lacks, and can choose the wrong order."], "values": {"is_altermagnet": true, "largest_spin_moment_within_a_sphere_μB": 1.37, "wave_type": "d", "mean_splitting_in_the_top_1_eV_of_filled_states_eV": 0.025, "mean_splitting_in_the_bottom_1_eV_of_empty_states_eV": 0.021, "largest_splitting_in_those_filled_states_eV": 0.28, "largest_spin_polarisation_of_a_current_percent": 29, "is_clearly_below_other_sorts_of_order": false, "best_other_order_less_best_altermagnet_meV_per_magnetic_atom": 3.4}, "structure": {"cell": {"a": 5.927, "b": 11.476, "c": 3.461}, "sites": [["U", "4g", 0.1262, 0.1506, 0], ["Cr", "4g", 0.1312, 0.4118, 0], ["B", "4h", 0.0277, 0.6915, 0.5], ["B", "4h", 0.1146, 0.5458, 0.5], ["B", "4h", 0.1355, 0.9665, 0.5], ["B", "4h", 0.2156, 0.8128, 0.5]], "relaxed_in": "r²SCAN", "starting_structure": "a calculated one from the Materials Project"}, "ground_state": {"method": "r²SCAN", "program": "dft", "energy_above_hull_meV_per_atom": 0, "magnetic_order": "antiferromagnetic"}, "notes_on_the_results": {"notes": ["In the calculated order, spins are parallel out to 3.00 Å, and opposed in all of the Cr–U pairs at 3.02 Å and in all at 3.08 Å. The real crystal's pattern can be another.", "It is an altermagnet, of d-wave type. No translation or inversion takes one spin's atoms to the other's, but a twofold screw rotation does. So the two spins' bands are split, with a sign that changes across two surfaces through Γ. Of the orders that were searched, the best that isn't an altermagnet lies 6 meV per U or Cr atom higher. An order that alternates from cell to cell is no altermagnet. For each of the 7 distinct ways to double the cell, the one that is most like this order was also run, with no atom moved from this order's own relaxed structure. The lowest of those, which alternates across the (010) planes, lies within 4 meV per U or Cr atom of it, which is too close to rank. The energy that is given for the best other order counts the lowest of the doubled cells too.", "The splittings leave out spin–orbit coupling, and are between each band and the same band of the other spin at its k-point. The largest splitting found in the top 1 eV of the filled states is 0.28 eV, between −0.45 and −0.18 eV from the Fermi level, at a point near k = (0.25, 0.25, 0). Bands are paired in order of energy, which understates a splitting where they cross. By BoltzTraP2, at 300 K and with one relaxation time for both spins, a current is polarised by up to 29%, one way along [2 1 0] and the other way along [2 −1 0]. Here k is in the reciprocal axes of the conventional cell.", "The remaining notes are on the crystal's structure and ground state.", "Spin–orbit coupling takes the ground state's density of states at the Fermi level from 0.42 to 0.52 per eV per atom."]}, "run_times": {"this_property": ["BoltzTraP2, band interpolation and Boltzmann transport for one spin (24 atoms, 13 bands, 238 irreducible k-points): 2 s on 16 vCPUs (AMD EPYC).", "r²SCAN single point, 8 runs (spin-polarised): from 1.9 min (24 atoms, 192 k-points) to 5.2 min (48 atoms, 96 k-points) on 16 vCPUs (AMD EPYC), summing to 29 min.", "Together these used 7.6 vCPU-hours."]}}